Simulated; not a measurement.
{"material": "amorphous SiO₂/largely crystalline HfO₂ with an oxide layer of 50% Ba and 50% Mg, at 10.9×10¹⁴ cations/cm²", "family": "thinner and thicker dipole layers between amorphous silica and largely crystalline hafnia", "design": {"dopant": "Ba", "codopant": "Mg", "share": 50, "cations": 12}, "added_cations_1e14_per_cm2": {"Ba": 5.44, "Mg": 5.44}, "method": "Learned potentials made this structure. NEP89 quenched the two films, and PET-MAD relaxed them, and then, with every mass set to 25 u, melted the middle of the stack at 5000 K, held it at 3200 K for 4.5 ps, cooled it to 1400 K in 9 ps and then to 100 K, and relaxed it. r²SCAN at 500 eV (PAW, Γ point, dipole correction) then relaxed it for up to 12 steps, towards 0.12 eV/Å. Atoms tagged 0 stayed where the potentials put them, and those tagged 2 moved as one body. The undoped stacks' and crystalline oxides' values were calculated beforehand in the DFT code, with the same PAW files. A threshold shift is the vacuum step of a blank, which is the same stack with a layer of HfO₂, less this stack's. The blank's layer has as many cations as this one. What HSE06 adds to the blank is taken from a blank with eight. No cell was tested for whether bonds still join the silica to the hafnia.", "check_against_measurements": "At this dose the method failed its check. With La, Al and Y, mean shifts from the blank were 0.37 V off, where predicting no shift gives 0.29, though the three came out in the measured order. From the stack with no layer, which wasn't the check's zero, they were 0.20 V off. The measured values were interpolated or scaled from other doses, and the other elements and quantities are unchecked at this one. No measured shift was compared for Ba. Measured with Mg alone, in other stacks: −0.2 V (Ritzenthaler et al., ICICDT 2015) and −0.5 V (Sato et al., VLSI Symposium 2008), both at unknown doses.", "limits": "There is no silicon channel, gate metal or fixed charge, and the layer was put at the interface by hand. The potentials have no explicit long-range electrostatics. PET-MAD's energies favour large dipoles more than r²SCAN's do, so it probably exaggerates differences between layers. The slab's free faces can set its gap. The melt's height is fixed by an assumed volume for each oxide, which the added thickness mostly repeats.", "note": "This is one small glass. Its step scatters from glass to glass by 0.6 to 1.2 V, depending on the layer, so only the mean of many is a prediction. A state's shares are as the DFT code divides it among the atoms, and another division would give other shares.", "zero_of_the_shifts": "The blank only adds HfO₂ to HfO₂, which should shift nothing, yet its vacuum step lies 0.41 ± 0.05 V from that of the stack with no layer, for an unknown cause. So the zero of these shifts is unsure by about that much, and those from the blank were mostly more negative than the measured ones.", "threshold_shift_of_all_cells_V": {"mean": -1.386, "standard_error": 0.094, "cells": 127, "mean_from_the_stack_with_no_layer": -0.976}, "r2SCAN": {"vacuum_step_hafnia_less_silica_eV": 2.334, "slab_gap_eV": 2.748, "highest_filled_state_shares": {"Si": 0.0, "O": 0.94, "Hf": 0.05, "Mg": 0.0, "Ba": 0.01}, "lowest_empty_state_shares": {"Si": 0.26, "O": 0.69, "Hf": 0.0, "Mg": 0.04, "Ba": 0.01}, "threshold_shift_V": -3.073, "largest_force_left_eV_per_angstrom": 0.554, "dopants": {"Ba": {"effective_coordination_number": 6.62, "oxygen_bond_angstrom": 2.74, "share_of_its_oxygens_on_Si": 0.44, "share_of_its_oxygens_on_Hf": 0.65}, "Mg": {"effective_coordination_number": 3.96, "oxygen_bond_angstrom": 1.994, "share_of_its_oxygens_on_Si": 0.72, "share_of_its_oxygens_on_Hf": 0.32}}, "Si_O_Si_bridges": 40, "oxygens_on_one_Si": 16, "O_O_bonds": 0}, "structure_from_the_learned_potentials": {"cell_angstrom": [10.5, 10.5, 31.0], "elements": "Si O O Si Si Si Si O O Si Si O Si O O O O O O Si O O Si O O O O Si O Si O Si O O O O O O Si O O O Si O Si O Si Si O Si O Si Si O O Si O O O O O O O Si O Si O O O O O O O O O O Hf O O O O O O Hf Hf O Hf Hf Hf Hf O Hf O O Hf Hf Hf O O O O O O Hf Hf O O O O O O O Hf O O Hf O O O O O Hf O Hf O O O O O O O Hf O Hf O Hf Hf O O O Hf O Hf Hf Mg Ba Mg O Mg Mg O Ba Mg Ba O Mg O O Ba Ba O O Ba O O O O O", "tags": "111001111100101010001101100110101000101010111000011100101001101101110101111211211211111112111211211121221121112122111221211122121221121121112211111111111111111111111111", "positions_angstrom": [[9.468, 9.256, 16.025], [3.821, 5.58, 9.765], [3.043, 8.036, 10.531], [3.596, 3.694, 6.629], [5.059, 10.08, 8.449], [5.167, 6.739, 13.26], [0.291, 6.269, 10.802], [4.875, 7.8, 14.43], [2.257, 0.302, 10.589], [4.094, 7.988, 15.886], [6.963, 6.134, 8.217], [6.933, 4.547, 8.507], [0.742, 0.794, 11.08], [4.485, 0.013, 5.239], [3.834, 6.256, 12.466], [4.47, 0.942, 7.753], [9.458, 10.029, 14.588], [0.477, 1.61, 7.896], [4.698, 9.013, 7.301], [1.615, 8.083, 7.088], [10.258, 5.059, 11.75], [10.241, 6.021, 9.326], [4.222, 6.594, 6.582], [8.396, 4.355, 13.273], [8.354, 3.791, 10.595], [10.227, 4.294, 7.238], [6.672, 10.283, 8.616], [3.281, 9.562, 11.044], [5.216, 1.035, 12.302], [5.058, 1.201, 6.236], [6.13, 5.641, 13.904], [3.952, 9.093, 5.838], [10.236, 0.154, 9.802], [4.401, 7.62, 5.301], [2.312, 8.982, 5.879], [0.42, 6.954, 7.016], [0.159, 10.371, 12.269], [8.428, 6.353, 7.514], [3.076, 4.113, 9.463], [5.656, 6.439, 7.324], [0.102, 7.728, 11.323], [4.059, 3.789, 8.177], [6.498, 2.011, 12.138], [3.242, 3.227, 10.783], [7.318, 3.279, 9.482], [4.502, 2.638, 5.785], [7.608, 0.792, 7.717], [0.862, 3.185, 7.713], [8.03, 2.126, 8.588], [7.129, 7.491, 11.006], [2.778, 8.857, 15.591], [8.68, 4.812, 11.785], [9.959, 5.845, 7.755], [2.048, 3.235, 6.613], [7.892, 1.384, 12.581], [10.395, 0.1, 8.15], [6.731, 7.112, 9.489], [1.39, 3.783, 9.14], [3.802, 5.15, 5.981], [4.497, 10.065, 9.982], [3.405, 9.611, 12.61], [8.996, 0.065, 7.288], [2.686, 1.756, 14.618], [3.268, 6.496, 10.966], [0.916, 9.347, 7.889], [6.942, 4.234, 13.976], [6.221, 2.466, 10.455], [5.883, 7.571, 12.057], [6.688, 1.162, 6.401], [1.818, 5.792, 11.072], [2.917, 7.122, 7.497], [8.003, 6.233, 11.515], [3.761, 2.206, 21.701], [1.212, 3.479, 21.105], [1.133, 0.605, 21.694], [6.672, 0.183, 25.761], [5.067, 5.987, 21.152], [2.701, 2.078, 19.175], [8.602, 5.96, 24.121], [4.038, 7.271, 19.712], [3.787, 10.11, 21.759], [9.866, 3.919, 23.38], [4.433, 4.758, 18.542], [7.556, 3.306, 20.398], [8.822, 2.929, 16.666], [6.524, 6.512, 19.776], [4.001, 0.922, 20.089], [2.945, 8.514, 20.834], [0.088, 2.247, 22.314], [5.2, 5.76, 24.631], [9.052, 7.238, 21.854], [5.45, 2.334, 22.794], [5.331, 0.269, 15.477], [3.513, 9.351, 24.589], [7.33, 10.474, 21.145], [10.247, 5.836, 22.795], [7.539, 7.538, 23.415], [3.445, 4.854, 20.855], [10.168, 2.42, 15.146], [5.082, 8.559, 17.061], [6.585, 4.761, 25.605], [9.962, 7.699, 15.736], [0.305, 7.46, 23.885], [5.432, 9.802, 24.571], [8.072, 7.803, 20.083], [6.83, 8.511, 21.695], [7.346, 2.626, 23.671], [6.136, 6.112, 22.872], [7.658, 3.63, 18.48], [9.16, 9.597, 20.875], [1.924, 2.423, 23.506], [6.641, 6.131, 16.864], [2.677, 0.494, 23.334], [5.998, 7.83, 24.741], [5.02, 0.835, 18.314], [5.213, 6.537, 18.025], [3.753, 7.325, 22.368], [6.318, 0.215, 22.954], [4.558, 4.046, 23.608], [9.019, 4.659, 20.703], [3.446, 6.491, 25.133], [2.698, 3.944, 22.498], [3.667, 6.581, 16.552], [6.398, 10.279, 17.268], [8.481, 9.217, 24.032], [9.825, 0.751, 23.476], [2.442, 3.605, 16.969], [8.837, 2.347, 25.71], [1.105, 8.127, 21.333], [1.773, 5.586, 23.098], [4.393, 1.237, 24.157], [1.557, 3.246, 15.228], [1.722, 4.492, 13.815], [8.114, 0.875, 24.592], [9.376, 4.929, 16.768], [10.244, 9.223, 22.658], [8.239, 4.002, 24.806], [7.682, 1.278, 16.968], [8.742, 1.76, 21.095], [6.014, 4.064, 21.336], [2.396, 7.618, 23.889], [1.391, 9.55, 23.637], [2.59, 4.065, 19.092], [9.729, 4.828, 18.789], [9.579, 9.279, 11.068], [0.132, 0.651, 19.313], [8.462, 6.698, 16.696], [7.791, 8.905, 11.174], [1.564, 3.855, 12.022], [4.293, 1.637, 10.642], [7.216, 3.599, 15.385], [1.107, 8.215, 13.769], [4.041, 0.547, 13.914], [6.982, 9.611, 13.812], [0.56, 2.272, 11.559], [9.695, 1.212, 13.579], [0.024, 9.866, 17.084], [10.174, 2.896, 18.187], [1.33, 7.557, 17.722], [2.696, 0.53, 16.936], [6.057, 3.338, 12.957], [7.893, 8.992, 16.448], [5.258, 3.104, 16.87], [1.117, 5.382, 18.948], [6.077, 1.534, 20.714], [2.779, 9.856, 19.31], [7.119, 9.549, 19.262], [9.185, 6.912, 18.653]]}, "structure_after_r2SCAN": {"cell_angstrom": [10.5, 10.5, 31.0], "elements": "Si O O Si Si Si Si O O Si Si O Si O O O O O O Si O O Si O O O O Si O Si O Si O O O O O O Si O O O Si O Si O Si Si O Si O Si Si O O Si O O O O O O O Si O Si O O O O O O O O O O Hf O O O O O O Hf Hf O Hf Hf Hf Hf O Hf O O Hf Hf Hf O O O O O O Hf Hf O O O O O O O Hf O O Hf O O O O O Hf O Hf O O O O O O O Hf O Hf O Hf Hf O O O Hf O Hf Hf Mg Ba Mg O Mg Mg O Ba Mg Ba O Mg O O Ba Ba O O Ba O O O O O", "tags": "111001111100101010001101100110101000101010111000011100101001101101110101111211211211111112111211211121221121112122111221211122121221121121112211111111111111111111111111", "positions_angstrom": [[8.718, 8.941, 15.906], [3.73, 5.587, 9.762], [2.875, 7.962, 10.481], [3.596, 3.694, 6.629], [5.059, 10.08, 8.449], [4.943, 6.64, 13.287], [0.143, 6.217, 10.847], [4.49, 7.655, 14.442], [2.167, 0.207, 10.68], [3.427, 7.955, 15.68], [6.963, 6.134, 8.217], [6.933, 4.547, 8.507], [0.617, 0.762, 11.081], [4.485, 0.013, 5.239], [3.64, 6.11, 12.464], [4.47, 0.942, 7.753], [8.764, 9.706, 14.468], [0.477, 1.61, 7.896], [4.698, 9.013, 7.301], [1.615, 8.083, 7.088], [10.091, 5.008, 11.785], [10.179, 6.019, 9.335], [4.222, 6.594, 6.582], [8.225, 4.383, 13.411], [8.198, 3.73, 10.673], [10.227, 4.294, 7.238], [6.672, 10.283, 8.616], [3.212, 9.452, 11.012], [4.977, 1.168, 12.26], [5.058, 1.201, 6.236], [5.92, 5.588, 14.001], [3.952, 9.093, 5.838], [10.189, 0.056, 9.793], [4.401, 7.62, 5.301], [2.312, 8.982, 5.879], [0.42, 6.954, 7.016], [-0.036, 10.472, 12.309], [8.428, 6.353, 7.514], [3.059, 4.106, 9.463], [5.656, 6.439, 7.324], [0.001, 7.653, 11.445], [4.059, 3.789, 8.177], [6.284, 2.046, 11.969], [3.2, 3.245, 10.793], [7.247, 3.251, 9.47], [4.502, 2.638, 5.785], [7.608, 0.792, 7.717], [0.862, 3.185, 7.713], [8.03, 2.126, 8.588], [6.999, 7.424, 11.064], [2.322, 8.943, 15.074], [8.511, 4.744, 11.878], [9.959, 5.845, 7.755], [2.048, 3.235, 6.613], [7.631, 1.373, 12.486], [10.395, 0.1, 8.15], [6.711, 7.089, 9.497], [1.39, 3.783, 9.14], [3.802, 5.15, 5.981], [4.391, 9.993, 9.918], [3.554, 9.451, 12.518], [8.996, 0.065, 7.288], [2.001, 1.526, 14.4], [3.108, 6.442, 10.972], [0.916, 9.347, 7.889], [6.669, 4.142, 13.886], [6.073, 2.388, 10.261], [5.696, 7.417, 12.056], [6.688, 1.162, 6.401], [1.672, 5.705, 11.054], [2.917, 7.122, 7.497], [7.881, 6.179, 11.568], [2.735, 1.873, 21.616], [0.119, 3.119, 21.05], [0.125, 0.248, 21.63], [5.605, -0.203, 25.692], [4.012, 5.652, 21.039], [1.754, 1.778, 19.104], [7.535, 5.573, 24.052], [2.93, 6.988, 19.593], [2.786, 9.805, 21.693], [8.799, 3.533, 23.311], [3.36, 4.601, 18.33], [6.589, 3.005, 20.421], [8.161, 2.619, 16.565], [5.44, 6.284, 19.661], [3.054, 0.621, 20.006], [1.928, 8.228, 20.795], [-0.944, 1.866, 22.299], [4.133, 5.374, 24.562], [8.015, 6.904, 21.811], [4.369, 1.953, 22.777], [4.672, 0.1, 15.477], [2.446, 8.965, 24.52], [6.326, 10.161, 21.118], [9.169, 5.429, 22.721], [6.472, 7.152, 23.346], [2.398, 4.486, 20.727], [9.576, 2.163, 15.104], [4.243, 8.387, 17.022], [5.517, 4.375, 25.536], [9.177, 7.356, 15.746], [-0.763, 7.074, 23.816], [4.365, 9.416, 24.502], [7.049, 7.502, 20.054], [5.804, 8.174, 21.618], [6.279, 2.24, 23.602], [5.034, 5.768, 22.776], [6.823, 3.326, 18.519], [8.14, 9.252, 20.816], [0.857, 2.037, 23.437], [5.64, 5.827, 16.84], [1.609, 0.108, 23.264], [4.931, 7.444, 24.672], [4.153, 0.62, 18.24], [4.187, 6.36, 17.935], [2.664, 6.977, 22.268], [5.25, -0.171, 22.885], [3.491, 3.66, 23.539], [8.036, 4.401, 20.717], [2.379, 6.105, 25.064], [1.631, 3.568, 22.388], [2.673, 6.63, 16.232], [5.613, 10.079, 17.246], [7.414, 8.831, 23.963], [8.758, 0.365, 23.407], [1.667, 3.199, 16.836], [7.77, 1.96, 25.641], [0.061, 7.828, 21.145], [0.706, 5.199, 23.029], [3.326, 0.851, 24.088], [0.946, 2.987, 15.062], [1.273, 4.424, 13.808], [7.047, 0.489, 24.522], [8.36, 4.641, 16.734], [9.169, 8.822, 22.616], [7.171, 3.616, 24.737], [6.975, 1.034, 16.991], [7.744, 1.423, 21.052], [4.973, 3.798, 21.158], [1.329, 7.232, 23.82], [0.324, 9.163, 23.568], [1.606, 3.755, 18.951], [8.723, 4.556, 18.77], [9.449, 9.217, 11.274], [-0.859, 0.369, 19.283], [7.492, 6.461, 16.665], [7.641, 8.841, 11.262], [1.484, 3.782, 11.979], [4.01, 1.543, 10.657], [6.611, 3.168, 15.128], [0.649, 6.926, 14.161], [3.265, 0.096, 14.067], [6.309, 9.731, 13.67], [0.536, 2.302, 11.259], [9.233, 0.883, 13.615], [-0.761, 9.595, 16.987], [9.405, 2.67, 18.127], [0.351, 7.385, 17.979], [1.794, 0.296, 16.889], [6.0, 3.558, 12.514], [7.126, 8.751, 16.352], [4.65, 2.984, 16.845], [0.143, 5.076, 18.793], [5.094, 1.228, 20.7], [1.837, 9.574, 19.219], [6.156, 9.261, 19.206], [8.204, 6.619, 18.624]]}, "run_times": ["melt and quench of 2 cells with the learned potential PET-MAD, 64 runs (168 atoms): 2,081 to 5,093 s each on 4 vCPUs (AMD EPYC, Intel Xeon).", "r²SCAN relaxation, 127 runs (168 atoms): 87 to 958 s each on 16 vCPUs (AMD EPYC, Intel Xeon).", "HSE06 single point, 4 runs (168 atoms): 447 to 773 s each on 16 vCPUs (AMD EPYC, Intel Xeon)."]}